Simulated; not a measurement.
{"formula": "Na3BaSr2Bi3", "space_group": "Amm2", "property": "effective masses", "method": {"name": "r²SCAN+rVV10 without spin–orbit coupling or phonons, as the bare bands' conductivity masses, averaged over each edge's carriers at 300 K", "program": "The DFT code and BoltzTraP2 26.3.1", "known_error": "In our tests on two lead chalcogenides, of whose gaps spin–orbit coupling takes much, masses without it were about four times the measured ones or more."}, "notes": ["A carrier's mass is the harmonic mean over directions.", "The distance to the next band is the least at one k-point, among the states within 0.1 eV of the edge.", "The remaining notes are on the crystal's structure and ground state.", "The ground state's two gaps alone don't show whether spin–orbit coupling has inverted the bands.", "Without spin–orbit coupling, the gap in r²SCAN+rVV10 of a compound of Pb, Bi or Po can be far wider than the real one, as it is in PbTe and Bi₂Te₃.", "With spin–orbit coupling a gap in r²SCAN+rVV10 is usually too narrow, unless the bands are inverted, so it needn't be nearer the real one than the gap without."], "caution": "Some of these results are doubtful; see the notes after them.", "structure": {"cell": {"a": 4.996, "b": 14.738, "c": 8.337}, "sites": [["Na", "2a", 0, 0, 0], ["Na", "4d", 0, 0.1205, 0.3601], ["Ba", "2b", 0.5, 0, 0.6648], ["Sr", "4e", 0.5, 0.2086, 0.0348], ["Bi", "2b", 0.5, 0, 0.2338], ["Bi", "4d", 0, 0.1712, 0.7437]], "relaxed_in": "r²SCAN+rVV10", "starting_structure": "a calculated one from the Open Quantum Materials Database"}, "values": {"electron_mass_mₑ": 0.11, "electron_masses_by_direction_mₑ": {"along a": 0.1, "along b": 0.11, "along c": 0.11}, "electron_density_of_states_mass_mₑ": 0.099, "effective_density_of_conduction_states_at_300_K_per_cm3": 7.8e+17, "conduction_bottom_at": "Γ", "distance_to_the_next_conduction_band_eV": 0.31, "hole_mass_mₑ": 0.44, "hole_masses_by_direction_mₑ": {"along a": 0.19, "along b": 1.1, "along c": 1.4}, "hole_density_of_states_mass_mₑ": 0.6, "effective_density_of_valence_states_at_300_K_per_cm3": 1.2e+19, "valence_top_at": "Γ", "distance_to_the_next_valence_band_eV": 0.03}, "ground_state": {"method": "r²SCAN+rVV10", "program": "dft", "energy_above_hull_meV_per_atom": 1, "magnetic_order": "none"}, "notes_on_the_results": {"notes": ["Spin–orbit coupling, which is left out, takes much of HSE06's gap, so the real masses may be far from these, and even several times lighter.", "Spin–orbit coupling may invert these bands, which would make these masses false."]}, "run_times": {"this_property": ["r²SCAN+rVV10 single point with band energies, 6 runs (9 atoms, 80 k-points): from 6 s (bands at 42 k-points) to 39 s (bands at 320 k-points) on 16 vCPUs, summing to 1.7 min.", "BoltzTraP2, band interpolation and Boltzmann transport (9 atoms, 6 bands, 520 irreducible k-points): 12 s on 4 vCPUs (Intel Xeon).", "Together these used 28 vCPU-minutes."]}}